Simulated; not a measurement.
{"formula": "ScHf2N2", "space_group": "Immm", "property": "plasma frequency and Fermi velocity", "method": {"name": "r²SCAN", "program": "The DFT code and BoltzTraP2 26.3.1", "known_error": "In our tests on 28 metals, its plasma frequencies missed the measured ones by 13% in the median and were mostly too high, most of all in the magnets Fe and FeSn, at 1.7 and 2.6 times the measured."}, "notes": ["BoltzTraP2 interpolated the bands from 454 irreducible k-points. The sums over the Fermi surface are at 300 K, without spin–orbit coupling. The plasma frequency is Drude's, unscreened. All electrons are taken to have one mean free path λ, which isn't calculated. Correlations that make electrons heavier are left out."], "structure": {"cell": {"a": 3.246, "b": 4.443, "c": 9.736}, "sites": [["Sc", "2a", 0, 0, 0], ["Hf", "4i", 0, 0, 0.3205], ["N", "4j", 0.5, 0, 0.1667]], "relaxed_in": "r²SCAN", "starting_structure": "a calculated one from the Alexandria database"}, "values": {"plasma_frequency_eV": 4.35, "rms_fermi_velocity_1e5_m_per_s": 4.76, "resistivity_times_mean_free_path_1e-16_ohm_m2": 13.5, "lowest_plasma_frequency_eV": 3.6, "highest_plasma_frequency_eV": 5.05, "resistivity_times_mean_free_path_along_best_axis_1e-16_ohm_m2": 11.2, "resistivity_times_mean_free_path_along_worst_axis_1e-16_ohm_m2": 17.7}, "ground_state": {"method": "r²SCAN", "program": "dft", "energy_above_hull_meV_per_atom": 128, "magnetic_order": "none"}, "notes_on_the_results": {"notes": ["The plasma frequency is 5.05 eV along a, 4.27 along c and 3.60 along b, with a root mean square of 4.35. On their own k-mesh, these sums have 0.45 states per eV and atom at the Fermi level.", "The resistivity times λ is 11.2 × 10⁻¹⁶ Ω m² along a, 13.2 along c and 17.7 along b, with a harmonic mean of 13.5."]}, "run_times": {"this_property": ["r²SCAN single point with band energies, 3 runs (5 atoms, 576 k-points): from 13 s (bands at 192 k-points) to 19 s (bands at 454 k-points) on 4 vCPUs (AMD EPYC), summing to 48 s.", "BoltzTraP2, band interpolation and Boltzmann transport, 2 runs (5 atoms, 3 bands): 8 s (192 irreducible k-points) and 8 s (454 irreducible k-points) on 4 vCPUs (AMD EPYC).", "Together these used 4.3 vCPU-minutes."]}}